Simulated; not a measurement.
{"formula": "Fe3Al13", "space_group": "R3c", "property": "Bader charges", "method": {"name": "r²SCAN, with Bader's analysis of the density", "program": "our DFT code", "known_error": "In our tests on over 100 crystals, our DFT code's and VASP's mean charges of an element differed by 0.01 e in the median, and by about 0.3 e at most, in perchlorates, where our DFT code's match a calculation with all the electrons."}, "notes": ["Sites are numbered by element in the order of the structure's list, and are given only where an element's atoms differ by 0.05 e or more.", "A Bader charge is not an oxidation state: in a salt it's usually smaller, and in an alloy it also counts how the atoms share the space.", "Our own script averages the atoms' charges, and gives any maximum of the density on a bond between two like atoms of a non-metal or metalloid to those atoms.", "Electrons between the atoms, as in an electride, count as an atom's unless the density has a maximum there.", "The remaining notes are on the crystal's structure and ground state.", "r²SCAN puts the magnetic metals Cr, Fe and Co too low in energy beside many of their compounds, so one that has been made can seem unstable, most of all where that element is among its competing phases."], "structure": {"cell": {"a": 14.385, "c": 7.644}, "sites": [["Fe", "18b", 0.001, 0.1736, 0], ["Al", "6a", 0, 0, 0.4895], ["Al", "18b", 0.0012, 0.3611, 0.497], ["Al", "18b", 0.0317, 0.1818, 0.3317], ["Al", "18b", 0.1668, 0.3348, 0.0833], ["Al", "18b", 0.1743, 0.0292, 0.6693]], "relaxed_in": "r²SCAN", "starting_structure": "a calculated one from the Open Quantum Materials Database"}, "values": {"mean_charges_e": {"Fe": -5.0, "Al": 1.15}, "charges_of_unlike_sites_e": {"Al1": 1.38, "Al2": 1.14, "Al3": 1.04, "Al4": 1.25, "Al5": 1.11}, "mean_basin_volumes_Å3": {"Fe": 32.4, "Al": 10.1}}, "ground_state": {"method": "r²SCAN", "program": "our DFT code", "energy_above_hull_meV_per_atom": 15, "magnetic_order": "none"}, "run_times": {"this_property": ["Our DFT code, r²SCAN single point with Bader charges (32 atoms, 252 k-points): 94 s on 16 vCPUs (AMD EPYC)."]}}